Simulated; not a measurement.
{"formula": "Zn3GeF8", "space_group": "Cm", "property": "Seebeck coefficient against doping and temperature", "of": {"carriers": "holes"}, "method": {"name": "Boltzmann equation at a constant relaxation time, on HSE06's bands with spin–orbit coupling, as our own script fitted them to its levels and r²SCAN's", "program": "The DFT code and BoltzTraP2 26.3.1", "known_error": "In our only tests with gaps over 1 eV in r²SCAN, on three oxides and TiCoSb, whose gaps reach 2.2 eV, it fell short of all 14 measured coefficients, typically by a third."}, "notes": ["BoltzTraP2 interpolated the bands from 341 k-points that symmetry leaves distinct, and misses further points near the edges by about 1 meV.", "Each mass is that of one parabolic band with as many holes and the same conductivity or Seebeck coefficient.", "While one sign of carrier conducts, the coefficient depends on how the relaxation time changes with energy, and not on its length. The second set of values has scattering in proportion to the density of states, which in doped crystals missed measurements by more, nearly always falling short, and sometimes had the wrong sign.", "The highest power factor is sought among the dopings of 10¹⁷ to 10²¹ per cm³ that give the coefficient the carriers' own sign, and leave the Fermi level within 0.5 eV of the gap.", "Doping only moves the Fermi level in the static crystal's bands, which is crude at 10²¹ per cm³. Phonon drag and polarons are left out, and whether the crystal can be so doped or so heated isn't calculated.", "The remaining notes are on the crystal's structure and ground state.", "The gap of a halide in r²SCAN is typically 25 to 35% too narrow, by our tests."], "caution": "Some of these results are doubtful; see the notes after them.", "values": {"net_doping_per_cm3": [1e+18, 1e+19, 1e+20, 1e+21], "seebeck_coefficient_microvolt_per_K": {"300 K": [693, 495, 297, 105], "600 K": [745, 547, 348, 148], "900 K": [769, 570, 372, 170]}, "seebeck_coefficient_with_scattering_by_density_of_states_microvolt_per_K": {"300 K": [683, 484, 288, 114], "600 K": [759, 561, 363, 171], "900 K": [789, 590, 392, 192]}, "seebeck_coefficient_by_axis_microvolt_per_K": {"best conducting": {"300 K": [705, 507, 309, 117], "600 K": [756, 557, 359, 157], "900 K": [776, 578, 379, 175]}, "second": {"300 K": [658, 460, 260, 50], "600 K": [694, 496, 296, 89], "900 K": [719, 520, 321, 118]}, "third": {"300 K": [706, 507, 310, 123], "600 K": [786, 588, 390, 198], "900 K": [842, 644, 446, 250]}}, "conductivity_over_relaxation_time_1e18_per_ohm_m_s": {"300 K": [0.0086, 0.085, 0.85, 7.6], "600 K": [0.0074, 0.074, 0.74, 6.8], "900 K": [0.0067, 0.067, 0.67, 6.3]}, "conductivity_over_relaxation_time_by_axis_1e18_per_ohm_m_s": {"best conducting": {"300 K": [0.019, 0.19, 1.9, 18], "600 K": [0.018, 0.18, 1.8, 18], "900 K": [0.017, 0.17, 1.7, 16]}, "second": {"300 K": [0.0066, 0.066, 0.64, 4.2], "600 K": [0.004, 0.04, 0.39, 2.8], "900 K": [0.0029, 0.029, 0.28, 2.2]}, "third": {"300 K": [0.00022, 0.0022, 0.022, 0.21], "600 K": [0.00023, 0.0023, 0.023, 0.24], "900 K": [0.00027, 0.0027, 0.027, 0.29]}}, "fermi_level_below_the_valence_band_top_eV": {"300 K": [-0.16, -0.1, -0.04, 0.05], "600 K": [-0.35, -0.23, -0.11, 0.03], "900 K": [-0.56, -0.38, -0.2, 0.0]}, "conductivity_mass_in_electron_masses": {"300 K": [3.3, 3.3, 3.3, 3.7], "600 K": [3.8, 3.8, 3.8, 4.1], "900 K": [4.2, 4.2, 4.2, 4.5]}, "seebeck_mass_in_electron_masses": {"300 K": [4.7, 4.7, 4.6, 3.8], "600 K": [3.5, 3.5, 3.5, 3.0], "900 K": [2.8, 2.8, 2.8, 2.4]}, "highest_power_factor_over_relaxation_time_1e10_W_per_m_K2_s": {"300 K": 10, "600 K": 16, "900 K": 18}, "doping_at_that_power_factor_per_cm3": {"300 K": 4e+20, "600 K": 7e+20, "900 K": 8e+20}, "seebeck_coefficient_at_that_power_factor_microvolt_per_K": {"300 K": 176, "600 K": 185, "900 K": 190}, "gap_of_these_bands_eV": 5.53}, "structure": {"cell": {"a": 11.859, "b": 4.043, "c": 8.553, "beta": 116.78}, "sites": [["Zn", "2a", 0, 0, 0], ["Zn", "2a", 0.0907, 0, 0.4676], ["Zn", "2a", 0.2743, 0, 0.9261], ["Ge", "2a", 0.3608, 0, 0.4214], ["F", "2a", 0.0947, 0, 0.87], ["F", "2a", 0.1039, 0, 0.2546], ["F", "2a", 0.2372, 0, 0.6773], ["F", "2a", 0.3198, 0, 0.1887], ["F", "2a", 0.4666, 0, 0.9897], ["F", "2a", 0.5437, 0, 0.4758], ["F", "2a", 0.8172, 0, 0.9472], ["F", "2a", 0.9073, 0, 0.4063]], "relaxed_in": "r²SCAN", "starting_structure": "a calculated one from the Alexandria database"}, "ground_state": {"method": "r²SCAN", "program": "dft", "energy_above_hull_meV_per_atom": 109, "magnetic_order": "none"}, "notes_on_the_results": {"notes": ["The bands are r²SCAN's, corrected by a fit to HSE06's own levels at 42 k-points. Near the edges the fit misses a point that is left out of it by about 2 meV, on average.", "The bands have a gap of 5.53 eV, against a gap of 4.53 eV in r²SCAN with spin–orbit coupling.", "Within 0.3 eV of their top, the valence bands have maxima at the zone-boundary point k = (0.5, 0.5, 0) (one valley). Here k is in the reciprocal axes of the conventional cell. Valleys with a barrier of under 15 meV between them count as one.", "The values without an axis are for grains of all orientations side by side. In so low a symmetry the axes are the conductivity's principal ones, which are found anew at each doping and temperature. It can conduct under 5% as well along the third as it does at best, so the coefficient there is of little use."]}, "run_times": {"this_property": ["r²SCAN+SOC single point with band energies, 7 runs (12 atoms, 54 k-points): from 12 s (bands at 11 k-points) to 48 s (bands at 100 k-points) on 16 vCPUs, summing to 3.0 min.", "Gaussian-process model of a hybrid's correction to the bands, 3 runs: 1 s each on 4 vCPUs (Intel Xeon), summing to 3 s.", "HSE06+SOC single point with band energies, 2 runs (12 atoms, 24 k-points, light settings): 81 s (bands at 18 k-points) and 2.3 min (bands at 13 k-points) on 16 vCPUs.", "BoltzTraP2, band interpolation and Boltzmann transport (12 atoms, 6 bands, 341 irreducible k-points): 5 s on 4 vCPUs (Intel Xeon).", "BoltzTraP2, band interpolation and search for valleys (12 atoms, 6 bands, 341 irreducible k-points): 3 s on 4 vCPUs (Intel Xeon).", "Together these used 1.8 vCPU-hours."]}}